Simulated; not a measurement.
{"formula": "PrPdAl", "space_group": "P-62m", "property": "orbital make-up of the electronic states", "method": {"name": "r²SCAN, with Löwdin's projections of the states", "program": "our DFT code", "known_error": "In our tests on 61 crystals, our DFT code and VASP agreed within 0.05 eV on a centre and 1 point on a share nine times in ten, but another choice of orbitals often changes a share by 10 to 60% of itself, and typically moves a centre by 0.1 eV, or by 0.3 for an early metal's d and 0.7 for a metal's p."}, "notes": ["Our DFT code projects the states on free atoms' orbitals, made orthogonal by Löwdin's method, and our own script averages over energy, so counts and shares are approximate.", "A shell's centre is the mean energy of the middle 80% of its filled states, over all its element's atoms, and its marks are the means around their 10% and 90% points. Its count includes its share of the bonds, so a formally empty shell has one too.", "Energies are from the Fermi level, and states are counted down to −12 eV, or −17 for Pr 5d and Al 3p. A shell may have gaps between its marks, so its centre is a mean and needn't be a level. Weight in a distant band can pull a mark far out, and the centre too.", "Densities of states are of both spins, and are converged to about 5%, except beside narrow peaks and in dips. Those at the Fermi level are averaged over about 0.1 eV, so beside a steep edge they take in its tail.", "The rest of the states lies in shells that aren't named, such as most elements' outer s, or in no orbital, as between the atoms. Most metals' empty p shells aren't projected on, so their neighbours' counts and shares take in part of that weight.", "The d shell of Pr is wide enough to take in part of the neighbours' states, so its weight in the filled states and at the Fermi level can be too high.", "The remaining notes are on the crystal's structure and ground state.", "A real form can lie above another if it is made at high pressure or temperature. DFT can also misrank two forms, as r²SCAN puts rutile above anatase, and hcp Co above bcc.", "Pr is calculated as trivalent, with its 4f electrons held in the core, so their moment and levels are left out. Its PAW file is pslibrary's, regenerated with an added f projector that was set by agreement with VASP."], "caution": "The crystal's structure or ground state is in some doubt; see the notes after the results.", "values": {"filled_shells": {"Pr 5d": {"electrons_per_atom": 2.2, "centre_eV": -2.26, "lower_mark_eV": -4.8, "upper_mark_eV": -0.3}, "Pd 4d": {"electrons_per_atom": 9.2, "centre_eV": -3.53, "lower_mark_eV": -4.4, "upper_mark_eV": -2.6}, "Al 3p": {"electrons_per_atom": 2.2, "centre_eV": -2.37, "lower_mark_eV": -5.4, "upper_mark_eV": -0.4}}, "states_at_the_fermi_level_per_eV_per_atom": 0.59, "mean_states_per_eV_per_atom_in_ranges_from_the_fermi_level": {"−1.5 to 0 eV": 0.51, "−0.3 to 0 eV": 0.51, "0 to 0.3 eV": 0.63, "0 to 1.5 eV": 0.52}, "shares_at_the_fermi_level_percent": {"Pr 5d": 43, "Al 3p": 36, "Pd 4d": 11, "the rest": 11}, "states_at_the_fermi_level_per_eV_per_atom_of_its_element": {"Pr 5d": 0.76, "Pd 4d": 0.19, "Al 3p": 0.62}}, "structure": {"cell": {"a": 7.249, "c": 4.252}, "sites": [["Pr", "3f", 0.421, 0, 0], ["Pd", "1a", 0, 0, 0], ["Pd", "2d", "1/3", "2/3", 0.5], ["Al", "3g", 0.775, 0, 0.5]], "relaxed_in": "r²SCAN", "starting_structure": "a calculated one from the Materials Project"}, "ground_state": {"method": "r²SCAN", "program": "our DFT code", "energy_above_hull_meV_per_atom": 8, "magnetic_order_without_4f_moments": "none"}, "notes_on_the_results": {"notes": ["Within 1.5 eV of the Fermi level the density of states, per eV and atom and averaged over about 0.1 eV, is highest (0.82) at −0.55 eV. It stays above half of that from −1.03 to +1.13 eV. Within 1.5 eV of the Fermi level it is lowest (0.20) at −1.35 eV.", "The remaining notes are on the crystal's structure and ground state.", "The crystal lies 8 meV per atom above another structure of this formula, one built by analogy with a form of PrPtAl, in space group Pnma."]}, "run_times": {"this_property": ["Our DFT code, r²SCAN single point with density of states (9 atoms, 288 k-points, 1,936-point k-mesh for the density of states): 27 s on 16 vCPUs (AMD EPYC)."]}}